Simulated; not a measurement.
{"formula": "Ca2Rh3CuGe4", "space_group": "P-4m2", "property": "relaxed structure and formation energy", "method": {"name": "r²SCAN", "program": "dft", "known_error": "On alloys and other crystals with few anions or none in our tests, it missed measured formation enthalpies by 0.05 eV per atom and volumes by 1.5% on average. Its competing phases and elements may have used any of our builds. Put on one zero, their energies agreed within 0.13 meV per atom in nine of ten, but about one magnetic run in fifty ended in another state."}, "notes": ["A learned potential took the relaxation's first steps, and DFT finished it. No distortion of lower symmetry was looked for, except any that an order of spins or orbitals brings, so the crystal may be unstable against one.", "The hull is built from a list of measured and predicted phases of these elements, in the same method. Most of those were relaxed by a learned potential and then loosely by DFT, which in a few left the potential's cell as it was.", "In our tests the cohesive energies of 22 transition metals missed by 0.4 eV per atom on average, and a compound carries its elements' errors in proportion.", "The states at the Fermi level are averaged over about 0.1 eV.", "A label such as Rh1 counts that element's sites, in the structure's order.", "The formation energy is relative to fcc Ca, fcc Rh, fcc Cu and diamond Ge.", "Our list of phases has no other structure of this formula, so none was compared."], "values": {"formation_energy_eV_per_atom": -0.636, "energy_above_hull_meV_per_atom": 117, "cohesive_energy_eV_per_atom": 4.63, "band_gap_eV": 0.0, "states_at_fermi_level_per_eV_per_atom": 0.58, "unenhanced_sommerfeld_coefficient_mJ_per_K2_per_mol_of_atoms": 1.36, "density_g_per_cm3": 6.92, "volume_Å3_per_atom": 17.83, "magnetic_order": "none", "dimensions_of_bonding": 3, "is_polar": false, "nearest_neighbours_Å": {"Rh–Ge": 2.45, "Cu–Ge": 2.46, "Ca–Rh": 3.22}, "neighbours": {"Ca": "6 Rh (4 at 3.22 and 2 at 3.28 Å), 8 Ge (4 at 3.24 and 4 at 3.27 Å) and 2 Cu at 3.28 Å [1 more Ge at 3.77 Å]", "Rh1": "4 Ge at 2.46 Å, 4 Cu at 2.99 Å and 4 Ca at 3.28 Å", "Rh2": "5 Ge (1 at 2.45 and 4 at 2.47 Å) and 4 Ca at 3.22 Å", "Cu": "4 Ge at 2.46 Å, 4 Rh at 2.99 Å and 4 Ca at 3.28 Å", "Ge1 and Ge2": "4 Rh at 2.47 Å, 4 Ge at 2.99 Å and 4 Ca at 3.27 Å", "Ge3": "3 Rh (1 at 2.45 and 2 at 2.46 Å), 2 Cu at 2.46 Å and 4 Ca at 3.24 Å [1 more Ca at 3.77 Å]"}, "shortest_distances_of_other_pairs_Å": {"Rh–Rh": 3.94}, "lowest_mixture_of_other_formulas": [{"formula": "CaRh2Ge2", "space_group": "I4/mmm", "share_of_atoms": 0.75, "formation_energy_eV_per_atom": -0.867, "structure_is_from": "the Materials Project"}, {"formula": "CaCu2Ge2", "space_group": "I4/mmm", "share_of_atoms": 0.25, "formation_energy_eV_per_atom": -0.414, "structure_is_from": "the Materials Project"}], "energy_above_that_mixture_meV_per_atom": 117}, "structure": {"cell": {"a": 4.226, "c": 9.985}, "sites": [["Ca", "2g", 0, 0.5, 0.2507], ["Rh", "1a", 0, 0, 0], ["Rh", "2g", 0, 0.5, 0.6285], ["Cu", "1b", 0.5, 0.5, 0], ["Ge", "1c", 0.5, 0.5, 0.5], ["Ge", "1d", 0, 0, 0.5], ["Ge", "2g", 0, 0.5, 0.8735]], "relaxed_in": "r²SCAN", "before_relaxation": {"source": "a calculated one from the Alexandria database", "space_group": "P-4m2", "cell": {"a": 4.3, "c": 9.959}, "sites": [["Ca", "2g", 0, 0.5, 0.2495], ["Rh", "1a", 0, 0, 0], ["Rh", "2g", 0, 0.5, 0.6273], ["Cu", "1b", 0.5, 0.5, 0], ["Ge", "1c", 0.5, 0.5, 0.5], ["Ge", "1d", 0, 0, 0.5], ["Ge", "2g", 0, 0.5, 0.8746]]}}, "notes_on_the_results": {"notes": ["No lower state came from starting with parallel or opposed spins."]}, "run_times": {"relaxation_and_ground_state": ["The learned potential PET-MAD, first guess at the structure, which DFT may not use (10 atoms): 12 s on 4 vCPUs (AMD EPYC).", "r²SCAN single point, 8 runs (10 atoms): from 17 s (196 k-points, light settings) to 54 s (196 k-points, spin-polarised, light settings) on 4 vCPUs (Intel Xeon), summing to 4.0 min.", "r²SCAN single point, 3 runs (20 atoms, spin-polarised, light settings): from 25 s (100 k-points) to 55 s (128 k-points) on 16 vCPUs (Intel Xeon), summing to 1.8 min.", "r²SCAN relaxation (10 atoms, 216 k-points, 5 steps): 33 s on 4 vCPUs (Intel Xeon).", "r²SCAN single point with band energies (10 atoms, 256 k-points, bands at 126 k-points): 22 s on 16 vCPUs (Intel Xeon).", "Together these used 53 vCPU-minutes."]}}